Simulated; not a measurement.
{"formula": "Ca6Sb2AsP", "space_group": "P2_1/c", "property": "doping limits", "method": {"name": "r²SCAN+rVV10 supercells of the charged native defects, at one k-point, corrected for their size, and set against HSE06's band edges", "program": "VASP 6.6.1, with our DFT code for the band edges and the permittivity, and pydefect 0.10.1 for the correction", "known_error": "Where two crystals' limits differed by 0.75 eV or more, the one with the lower value had reached the higher measured carrier density in 26 of 26 p-type pairs, mostly against three oxides, and 36 of 47 n-type ones, and in wide gaps the limits can be too hopeful by 0.7 eV or more."}, "notes": ["A limit is the Fermi level at which the first of these native defects costs nothing, and says nothing of whether a dopant dissolves or is shallow.", "The remaining notes are on the crystal's structure and ground state.", "The gap in r²SCAN+rVV10 is typically 20 to 30% too narrow, by our tests."], "caution": "Some of these results are doubtful; see the notes after them.", "structure": {"cell": {"a": 7.446, "b": 7.862, "c": 12.933, "beta": 125.13}, "sites": [["Ca", "4e", 0.1357, 0.1926, 0.4413], ["Ca", "4e", 0.251, 0.6976, 0.4402], ["Ca", "4e", 0.3712, 0.0525, 0.2526], ["Sb", "4e", 0.2296, 0.0696, 0.7498], ["As", "2a", 0, 0, 0], ["P", "2d", 0.5, 0, 0.5]], "relaxed_in": "r²SCAN+rVV10", "starting_structure": "a calculated one from the Alexandria database"}, "values": {"host_band_gap_eV": 1.69, "p_type_limit_above_valence_band_eV": null, "n_type_limit_below_conduction_band_eV": null, "growth_for_these_limits": "the only one that competing phases leave"}, "ground_state": {"method": "r²SCAN+rVV10", "program": "our DFT code", "energy_above_hull_meV_per_atom": 13, "magnetic_order": "none"}, "notes_on_the_results": {"notes": ["The limits are from vacancies of Ca, Sb, As and P; interstitial Ca, Sb, As and P; the antisites P on Ca, As on Ca, Sb on Ca, Ca on P, Ca on As and Ca on Sb. Net charges are in brackets, with any spin. With its electrons paired, each is taken at its usual charges, or, if it has none, at growing charges of both signs, up to one that is too great for it, and beyond 4 only as far as its ions' full charges lead. Unpaired electrons are tried where one of those states has a level for them. A listed state needn't be the defect's stable one anywhere in the gap, and at a high charge may include carriers that the host traps beside it. The supercell has 60 atoms, and its images lie 10.8 Å apart. There, at one mean-value k-point, away from Γ, VASP relaxed 257 defect structures with PBEsol, and then, with r²SCAN+rVV10, each defect's best at each charge that it held. A relaxation stops, often at its first step in the second functional, once it is predicted to gain under 4 meV more in the first or 8 meV in the second, and that gain is counted. One that runs out of steps may have up to 50 meV left. The size correction (after Kumagai and Oba) uses a static permittivity of 16 to 28 by axis.", "Aligned by the mean electrostatic potential, HSE06's valence-band top lies 0.17 eV below r²SCAN+rVV10's, and its conduction-band bottom 0.10 eV above r²SCAN+rVV10's, whose gap is 1.43 eV with the supercell's settings. These values leave out spin–orbit coupling, which narrows the ground state's gap by 0.07 eV. The chemical potentials are bounded by the crystal's competing phases, calculated in our DFT code with r²SCAN+rVV10 at 0 K. Any lower form of its own formula is ignored. These energies put the crystal 13 meV per atom above its competing phases of other formulas, which is within the functional's error, so it is taken as level with them, which narrows the chemical potentials' range or fixes them.", "p-type limit: not settled, since the whole cell rearranged around Ca on P (3+), Ca on P (5+), Ca on As (3+), Ca on As (5+) and Ca on Sb (5+), which might pin first. The structures that did settle put it at 0.09 eV or more, counted from the valence-band top into the gap. With the Fermi level at that value, interstitial Ca (2+) costs nothing. This is with chemical potentials, counted from the elements at 0 K, of −1.14 eV for Ca, −1.34 eV for Sb, −1.74 eV for As and −1.66 eV for P, in equilibrium with solid Ca₃As₂ from our own calculations, solid Ca₁₆Sb₁₁ from Alexandria, solid Ca₅Sb₂As (structure by analogy) and solid Ca₃SbP from Alexandria. The limit depends on how stable solid Ca₃As₂, solid Ca₁₆Sb₁₁ and solid Ca₅Sb₂As really are, for which only a predicted structure was used.", "In that growth, with the Fermi level at the valence-band top, the formation energies, in the order in which the donors would pin it, are −0.18 eV for interstitial Ca (2+), −0.10 eV for the As vacancy (2+, spin 1/2), −0.15 eV for the Sb vacancy (3+), −0.04 eV for the As vacancy (3+), −0.02 eV for the P vacancy (2+, spin 1/2), −0.04 eV for Ca on Sb (4+, spin 1/2), −0.03 eV for the P vacancy (3+), 0.02 eV for interstitial Ca (3+, spin 1/2), 0.21 eV for the Sb vacancy (2+, spin 1/2), 0.42 eV for Ca on Sb (3+), 1.57 eV for interstitial Sb (3+), 1.77 eV for interstitial As (3+), 0.67 eV for the As vacancy (+), 2.13 eV for Sb on Ca (3+), 0.75 eV for the P vacancy (+), 1.54 eV for Ca on Sb (2+, spin 1/2), 2.38 eV for interstitial P (3+), 1.67 eV for interstitial Sb (2+, spin 1/2), 1.78 eV for interstitial As (2+, spin 1/2), 2.91 eV for P on Ca (3+), 2.93 eV for As on Ca (3+), 1.95 eV for interstitial P (2+, spin 1/2), 1.05 eV for the Sb vacancy (+), 2.22 eV for Sb on Ca (2+, spin 1/2), 2.93 eV for As on Ca (2+, spin 1/2), 1.53 eV for interstitial As (+), 1.53 eV for interstitial Ca (+, spin 1/2), 3.16 eV for P on Ca (2+, spin 1/2), 1.82 eV for interstitial P (+), 1.89 eV for interstitial Sb (+), 2.43 eV for Sb on Ca (+), 2.95 eV for Ca on Sb (+, spin 1), 3.08 eV for As on Ca (+), 3.38 eV for P on Ca (+) and 3.68 eV for Ca on As (+). Where a defect costs more at a greater charge, by these energies it never takes that charge with the Fermi level in the gap. For Ca on P (+) there is only a rough estimate from PBEsol, by which it would pin the Fermi level later. Interstitial Ca (2+) has 1 P at 2.98 Å, 2 Sb at 3.04 Å, 1 As at 3.08 Å and 3 Ca at 3.26 to 3.33 Å, and one Ca atom has moved 1.5 Å away from it.", "n-type limit: not settled, since the whole cell rearranged around one form of P on Ca (3−), which might pin first. The structures that did settle put it at −0.35 eV or more, counted from the conduction-band bottom into the gap. Only with the Fermi level at that value would the Ca vacancy (2−) cost nothing. This is in the same growth. The limit depends on how stable solid Ca₃As₂, solid Ca₁₆Sb₁₁ and solid Ca₅Sb₂As really are, for which only a predicted structure was used.", "In that growth, with the Fermi level at the conduction-band bottom, the formation energies, in the order in which the acceptors would pin it, are 0.71 eV for the Ca vacancy (2−), 1.25 eV for interstitial P (3−), 1.31 eV for Sb on Ca (3−), 1.56 eV for As on Ca (3−), 1.09 eV for interstitial P (2−, spin 1/2), 1.64 eV for interstitial As (3−), 1.15 eV for interstitial As (2−, spin 1/2), 1.82 eV for P on Ca (3−), 0.72 eV for interstitial P (−), 0.79 eV for interstitial As (−), 0.92 eV for interstitial Sb (−), 1.89 eV for Sb on Ca (2−, spin 1/2), 3.10 eV for the P vacancy (3−, spin 1), 2.29 eV for As on Ca (2−, spin 1/2), 2.56 eV for P on Ca (2−, spin 1/2), 3.94 eV for the Sb vacancy (3−), 5.68 eV for Ca on Sb (3−), 2.10 eV for the Ca vacancy (−, spin 1/2), 2.30 eV for the P vacancy (−, spin 1), 2.39 eV for Sb on Ca (−), 2.42 eV for the As vacancy (−), 4.88 eV for Ca on Sb (2−, spin 1/2), 2.54 eV for the Sb vacancy (−, spin 1), 2.90 eV for As on Ca (−), 3.10 eV for P on Ca (−), 4.47 eV for Ca on Sb (−, spin 1) and 6.83 eV for Ca on P (−). Where a defect costs more at a greater charge, by these energies it never takes that charge with the Fermi level in the gap. For a lower form of Ca on P (−) and Ca on P (2−) there is only a rough estimate from PBEsol, by which each would pin the Fermi level later. Around the Ca vacancy (2−), its nearest P (at first 2.84 Å away) moves about 0.1 Å outwards, its nearest As (at first 2.86 Å away) moves about 0.05 Å inwards, and its nearest Sb (at first 3.17 Å away) moves about 0.15 Å outwards.", "Ca on As (2+), the P vacancy (2−), the As vacancy (3−), the As vacancy (2−), the Sb vacancy (2−), interstitial Sb (3−), interstitial Sb (2−), P on Ca (5−), P on Ca (4−), As on Ca (5−), As on Ca (4−), Sb on Ca (5−), Sb on Ca (4−), Ca on P (3−) and Ca on As (−) are left out, since each doesn't hold that charge here, and gives electrons to the conduction band or to distant atoms. Whether a defect holds a charge was tested only in PBEsol or r²SCAN, so a state that is left out might be held with the Fermi level between r²SCAN's band edge and HSE06's. A hole or an electron in a wide orbital that is made of a band's own states is taken to move with that band's edge from r²SCAN to HSE06. The formation energies above include that change, which is 0.33 eV for interstitial P (3+), 0.17 eV for interstitial P (2+, spin 1/2), 0.17 eV for interstitial As (2+, spin 1/2), 0.10 eV for interstitial Ca (+, spin 1/2), 0.20 eV for Ca on As (+), 0.20 eV for the P vacancy (3−, spin 1), 0.40 eV for the Sb vacancy (3−), 0.17 eV for the Ca vacancy (−, spin 1/2), 0.10 eV for interstitial P (2−, spin 1/2), 0.20 eV for interstitial As (3−), 0.10 eV for interstitial As (2−, spin 1/2), 0.20 eV for Ca on Sb (3−) and 0.10 eV for Ca on Sb (2−, spin 1/2)."]}, "run_times": {"this_property": ["Our DFT code, r²SCAN single point (20 atoms, 18 k-points): 20 s on 4 vCPUs (AMD EPYC).", "Our DFT code, r²SCAN single point (20 atoms, 72 k-points): 15 s on 16 vCPUs (AMD EPYC).", "Our DFT code, r²SCAN single point with band energies (20 atoms, 18 k-points, bands at 53 k-points): 15 s on 16 vCPUs (AMD EPYC).", "Our DFT code, r²SCAN single point with band energies (20 atoms, 18 k-points, bands at 5 k-points): 20 s on 4 vCPUs (AMD EPYC).", "Our DFT code, HSE06 single point (20 atoms, 24 k-points): 3.8 min on 32 vCPUs (AMD EPYC).", "Our DFT code, r²SCAN single point with band energies (20 atoms, 36 k-points, bands at 4 k-points): 11 s on 16 vCPUs (AMD EPYC).", "Our DFT code, r²SCAN DFPT Γ-point phonons, permittivity and Born charges with their ground state (20 atoms, 36 k-points, further k-points of its own for the field's response): 3.1 min on 16 vCPUs (Intel Xeon).", "pydefect, finite-size charge corrections, 325 runs: 2 to 4 s each on 4 vCPUs (AMD EPYC), summing to 14 min.", "Its runs, timed or not, include those on the perfect crystal, and any on an element, but not those behind its hull of competing phases."]}}